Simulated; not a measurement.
{"formula": "Sr4CaTe5", "space_group": "I4/mmm", "property": "Seebeck coefficient against doping and temperature", "of": {"carriers": "electrons"}, "method": {"name": "Boltzmann equation at a constant relaxation time, on HSE06's bands with spin–orbit coupling, as our own script fitted them to its levels and r²SCAN's", "program": "The DFT code and BoltzTraP2 26.3.1", "known_error": "In our only tests with gaps over 1 eV in r²SCAN, on three oxides and TiCoSb, whose gaps reach 2.2 eV, it fell short of all 14 measured coefficients, typically by a third. Our checks add no k-points between the lines that a note describes, so a value can occasionally be off by several times what they show, above all where many bands cross near an edge, as in a supercell."}, "notes": ["Each mass is that of one parabolic band with as many electrons and the same conductivity or Seebeck coefficient.", "The values without an axis are for grains of all orientations side by side.", "While one sign of carrier conducts, the coefficient depends on how the relaxation time changes with energy, and not on its length. The second set of values has scattering in proportion to the density of states, which in doped crystals missed measurements by more, nearly always falling short, and sometimes had the wrong sign.", "The highest power factor is sought among the dopings of 10¹⁷ to 10²¹ per cm³ that give the coefficient the carriers' own sign, and leave the Fermi level within 0.5 eV of the gap.", "Doping only moves the Fermi level in the static crystal's bands, which is crude at 10²¹ per cm³. Phonon drag and polarons are left out, and whether the crystal can be so doped or so heated isn't calculated.", "The remaining notes are on the crystal's structure and ground state.", "The gap in r²SCAN+rVV10 is typically 20 to 30% too narrow, by our tests.", "With spin–orbit coupling a gap in r²SCAN+rVV10 is usually too narrow, so it needn't be nearer the real one than the gap without."], "values": {"net_doping_per_cm3": [1e+18, 1e+19, 1e+20, 1e+21], "seebeck_coefficient_microvolt_per_K": {"300 K": [-476, -281, -109, -26], "600 K": [-564, -367, -180, -50], "900 K": [-617, -419, -227, -75]}, "seebeck_coefficient_with_scattering_by_density_of_states_microvolt_per_K": {"300 K": [-423, -233, -81, -13], "600 K": [-517, -321, -140, -27], "900 K": [-569, -371, -182, -43]}, "seebeck_coefficient_by_axis_microvolt_per_K": {"a": {"300 K": [-474, -280, -109, -28], "600 K": [-563, -366, -179, -54], "900 K": [-617, -419, -227, -79]}, "c": {"300 K": [-483, -286, -107, -23], "600 K": [-566, -368, -181, -41], "900 K": [-618, -420, -228, -64]}}, "conductivity_over_relaxation_time_1e18_per_ohm_m_s": {"300 K": [0.08, 0.79, 7.7, 66], "600 K": [0.076, 0.76, 7.4, 65], "900 K": [0.073, 0.73, 7.1, 63]}, "conductivity_over_relaxation_time_by_axis_1e18_per_ohm_m_s": {"a": {"300 K": [0.086, 0.85, 8.2, 69], "600 K": [0.081, 0.81, 7.9, 68], "900 K": [0.078, 0.77, 7.6, 68]}, "c": {"300 K": [0.067, 0.68, 6.7, 61], "600 K": [0.065, 0.65, 6.4, 57], "900 K": [0.063, 0.63, 6.2, 54]}}, "undoped_seebeck_coefficient_microvolt_per_K": {"900 K": -354}, "undoped_seebeck_coefficient_with_scattering_by_density_of_states_microvolt_per_K": {"900 K": -249}, "undoped_seebeck_coefficient_by_axis_microvolt_per_K": {"a": {"900 K": -348}, "c": {"900 K": null}}, "undoped_conductivity_over_relaxation_time_1e18_per_ohm_m_s": {"900 K": 1.6e-05}, "undoped_conductivity_over_relaxation_time_by_axis_1e18_per_ohm_m_s": {"a": {"900 K": 1.7e-05}, "c": {"900 K": 1.3e-05}}, "undoped_carriers_of_each_sign_per_cm3": {"900 K": 130000000000000.0}, "fermi_level_above_the_conduction_band_bottom_eV": {"300 K": [-0.07, -0.01, 0.08, 0.39], "600 K": [-0.21, -0.08, 0.06, 0.38], "900 K": [-0.36, -0.18, 0.02, 0.38]}, "conductivity_mass_in_electron_masses": {"300 K": [0.35, 0.35, 0.37, 0.42], "600 K": [0.37, 0.37, 0.38, 0.43], "900 K": [0.39, 0.39, 0.39, 0.45]}, "seebeck_mass_in_electron_masses": {"300 K": [0.88, 0.88, 0.86, 0.87], "600 K": [0.87, 0.86, 0.86, 0.85], "900 K": [0.87, 0.87, 0.87, 0.86]}, "highest_power_factor_over_relaxation_time_1e10_W_per_m_K2_s": {"300 K": 9.5, "600 K": 25, "900 K": 44}, "doping_at_that_power_factor_per_cm3": {"300 K": 6e+19, "600 K": 2e+20, "900 K": 3e+20}, "seebeck_coefficient_at_that_power_factor_microvolt_per_K": {"300 K": -144, "600 K": -134, "900 K": -138}, "gap_of_these_bands_eV": 2.1}, "structure": {"cell": {"a": 4.676, "c": 33.005}, "sites": [["Sr", "4e", 0, 0, 0.199], ["Sr", "4e", 0, 0, 0.4011], ["Ca", "2a", 0, 0, 0], ["Te", "2b", 0, 0, 0.5], ["Te", "4e", 0, 0, 0.0974], ["Te", "4e", 0, 0, 0.3002]], "relaxed_in": "r²SCAN+rVV10", "starting_structure": "a calculated one from the Alexandria database"}, "ground_state": {"method": "r²SCAN+rVV10", "program": "dft", "energy_above_hull_meV_per_atom": 10, "magnetic_order": "none"}, "notes_on_the_results": {"notes": ["The bands are r²SCAN's, corrected by a fit to HSE06's own levels at 36 k-points. Near the edges the fit misses a point that is left out of it by about 1 meV, on average.", "The bands have a gap of 2.10 eV, against a gap of 1.80 eV in r²SCAN with spin–orbit coupling.", "The sums count the calculated bands' states within 1.2 eV of the band edges, with BoltzTraP2's limit on the Fermi function's argument (fd._FD_XMAX) set to 60. For the second set, our script finds the mean squared velocity at each energy in bins of 0.005 meV, on up to eight randomly shifted k-meshes.", "BoltzTraP2 interpolated the bands from 464 k-points that symmetry leaves distinct, and misses further points near the edges by about 1 meV. The crystal's lattice planes lie up to 16.5 Å apart, so each k-point near a band edge was put on a line of 16 across the zone, at right angles to those planes. As a check, the sums were repeated with lines of half as many, and with a Fourier series that is smoother from one line to the next, each time with other random shifts. That changes the given tables of Seebeck coefficients and conductivities by 5% or less, with a coefficient's size taken as at least 86 μV/K and at most 500. Any that it changes by over 5%, or doesn't give, is null, as is an axis's coefficient wherever its conductivity is. So is any mass or power factor that rests on one, or itself changes by over 10%, or whose best doping isn't settled.", "The undoped values hang on the gap, and the coefficient above all on the assumption that electrons and holes have the same relaxation time. At 900 K they hold only for a perfect crystal, since a real one's defects can outnumber so few carriers. At 300 and 600 K so few carriers cross the gap that they aren't given."]}, "run_times": {"this_property": ["r²SCAN single point, 2 runs (10 atoms): 10 s (25 k-points) and 18 s (128 k-points) on 4 vCPUs (AMD EPYC).", "r²SCAN single point with band energies, 2 runs (10 atoms, 25 k-points): 14 s (bands at 29 k-points) and 26 s (bands at 49 k-points) on 4 vCPUs (AMD EPYC).", "r²SCAN+SOC single point with band energies, 5 runs (10 atoms, 25 k-points): from 11 s (bands at 17 k-points) to 46 s (bands at 77 k-points) on 16 vCPUs, summing to 2.1 min.", "r²SCAN+SOC single point with band energies (10 atoms, 25 k-points, bands at 4 k-points): 16 s on 4 vCPUs (AMD EPYC).", "Gaussian-process model of a hybrid's correction to the bands, 3 runs: 1 to 2 s each on 4 vCPUs (Intel Xeon), summing to 4 s.", "HSE06+SOC single point with band energies, 4 runs (10 atoms, 25 k-points, light settings): from 64 s (bands at 6 k-points) to 78 s (bands at 9 k-points) on 32 vCPUs, summing to 4.7 min.", "r²SCAN+SOC single point with band energies, 3 runs (10 atoms, 25 k-points): from 46 s (bands at 106 k-points) to 97 s (bands at 105 k-points) on 16 vCPUs (Intel Xeon), summing to 3.3 min.", "BoltzTraP2, band interpolation and Boltzmann transport, 3 runs (10 atoms, 13 bands): from 18 s (273 irreducible k-points) to 23 s (464 irreducible k-points) on 4 vCPUs (AMD EPYC), summing to 63 s.", "Together these used 4.1 vCPU-hours."]}}